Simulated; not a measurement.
{"formula": "Sr3ZrV2O9", "space_group": "C2", "property": "altermagnetism and spin splitting", "method": {"name": "r²SCAN+U (U = 1 eV on V)", "program": "dft", "known_error": "Its classing of a given order agreed with a second analysis for all 137 antiferromagnets in our tests, so it is as sure as the calculated order and structure."}, "notes": ["These values belong to the calculated collinear order, which may well not be the real one, and another order would have others.", "The remaining notes are on the crystal's structure and ground state.", "r²SCAN+U can choose the wrong magnetic order, or give one to a crystal that really has none.", "A U can give moments to a compound with one d electron that really has none, as it does the metal SrVO₃, and VO₂, whose ions really pair.", "With a U, an order of the d orbitals can distort a crystal far more than it really does."], "structure": {"cell": {"a": 9.733, "b": 5.561, "c": 6.856, "beta": 90.95}, "sites": [["Sr", "2a", 0, 0, 0], ["Sr", "4c", 0.1658, 0.4996, 0.327], ["Zr", "2b", 0, 0.9988, 0.5], ["V", "4c", 0.1665, 0.4971, 0.8409], ["O", "2a", 0, 0.5125, 0], ["O", "4c", 0.0868, 0.2521, 0.6805], ["O", "4c", 0.0898, 0.7326, 0.6737], ["O", "4c", 0.1701, 0.9962, 0.3249], ["O", "4c", 0.2499, 0.2827, 0.0049]], "relaxed_in": "r²SCAN+U (U = 1 eV on V)", "starting_structure": "a calculated one from the Alexandria database"}, "values": {"is_altermagnet": false, "largest_spin_moment_within_a_sphere_μB": 0.75, "best_other_order_less_best_altermagnet_meV_per_magnetic_atom": -27}, "ground_state": {"method": "r²SCAN+U", "program": "dft", "energy_above_hull_meV_per_atom": 20, "magnetic_order": "antiferromagnetic"}, "notes_on_the_results": {"notes": ["In the calculated order, spins are parallel out to 3.88 Å, and opposed in all of the V–V pairs at 3.94 Å and in none at 5.56 Å. The real crystal's pattern can be another.", "It isn't an altermagnet, since a translation takes one spin's atoms to the other's, which makes the two spins' bands the same at every k-point. Of the orders that were searched, the best altermagnet lies 27 meV per V higher. That compares the best order of each sort on the structure and k-points of the search's rougher runs, and so leaves out what each gains by relaxing.", "The remaining notes are on the crystal's structure and ground state.", "The crystal's relaxation began in space group P-3m1 with 15 atoms in the primitive cell, and didn't keep that symmetry."]}}